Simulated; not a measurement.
{"formula": "NaPO3NH3", "space_group": "P6_3", "property": "point defect", "of": {"defect": "C on N's site"}, "method": {"name": "r²SCAN supercell at one k-point, searched from several starting structures in PBEsol, relaxed in VASP, given its energies by single points in our DFT code, corrected for its size, and set against HSE06's band edges", "program": "VASP 6.6.1 for the supercells' structures, with our DFT code for their energies, our DFT code for the band edges and the permittivity, and pydefect 0.10.1 for the correction", "known_error": "Twenty-four acceptors' levels were 0.26 eV from measured ones on average, and mostly too deep, and localised holes were up to 0.8 eV too deep; formation energies were 0.5 eV off for Schottky and Frenkel pairs, nearly all in halides, and a like calculation of neutral oxygen vacancies was 0.8 eV off. All those tests but the oxygen vacancies' had VASP's energies for the supercells, and not our DFT code's. The cells weren't relaxed again in our DFT code, which would usually change the energies only slightly. A capture's relaxation and emission peak are more sensitive to that."}, "notes": ["Charges from +3 to −1 were calculated, in a supercell of 108 atoms whose images lie 9.9 Å apart. There, at one mean-value k-point, away from Γ, VASP relaxed 16 defect structures with PBEsol, and then, with r²SCAN, the best at each charge that the defect held. A relaxation stops, often at its first step in the second functional, once it is predicted to gain under 4 meV more in the first or 8 meV in the second, and that gain is counted. One that runs out of steps may have up to 50 meV left. The size correction (after Kumagai and Oba) uses a static permittivity of 4.4 to 5.6 by axis.", "The remaining notes are on the crystal's structure and ground state.", "The gap in r²SCAN is typically 20 to 30% too narrow, by our tests."], "caution": "Some of these results are doubtful; see the notes after them.", "values": {"host_band_gap_eV": 7.06, "stable_charges": [1, 0, -1], "transition_levels": [{"charges": "+1/0", "above_valence_band_eV": null, "below_conduction_band_eV": null}, {"charges": "0/-1", "above_valence_band_eV": 2.26, "below_conduction_band_eV": 4.8, "kind": "hole localised at the defect"}], "formation_energy_with_fermi_level_at_valence_band_top_eV": {"+1": null, "0": 2.64, "-1": 4.91}, "formation_energy_with_fermi_level_in_mid_gap_eV": 1.38, "growth_for_these_energies": {"chemical_potentials_from_elements_at_0_K_eV": {"C": -0.29, "N": -1.03}, "in_equilibrium_with": ["N₂ gas at 1000 K and 1 bar", "solid NaPO₃ from the Materials Project", "solid CH₄ from the Materials Project"]}, "unpaired_electrons": {"+1": null, "0": 1, "-1": 0}, "capture_of_a_carrier": {"charge_before": 0, "captures": "electron", "zero_phonon_line_eV": 4.8, "relaxation_energy_eV": 3.28, "mean_phonon_energy_meV": 121, "huang_rhys_factor": 27.1, "classical_barrier_to_nonradiative_capture_eV": 0.18, "emission_peak_if_radiative_eV": 1.52, "emission_width_at_300_K_eV": 1.5}}, "structure": {"cell": {"a": 5.743, "c": 5.995}, "sites": [["Na", "2a", 0, 0, 0], ["P", "2b", "1/3", "2/3", 0.1901], ["O", "6c", 0.1495, 0.3739, 0.2485], ["N", "2b", "1/3", "2/3", 0.8923], ["H", "6c", 0.1549, 0.6473, 0.8314]], "relaxed_in": "r²SCAN", "starting_structure": "a calculated one from the Materials Project"}, "ground_state": {"method": "r²SCAN", "program": "our DFT code", "energy_above_hull_meV_per_atom": 0, "magnetic_order": "none"}, "notes_on_the_results": {"notes": ["Aligned by the mean electrostatic potential, HSE06's valence-band top lies 0.81 eV below r²SCAN's, and its conduction-band bottom 0.35 eV above r²SCAN's, whose gap is 5.90 eV with the supercell's settings. Unless it is said below, a deep level stays put while those edges move, so its depth changes by that edge's shift.", "The formation energies and levels are from single points in our DFT code with r²SCAN, at the same k-point, on the structures that VASP relaxed: the perfect cell's and the defect's at charges of +2, +1, 0 and −1, and also as the trapped hole distorts it. The elements' energies are our DFT code's too, as the chemical potentials are. The structures, the spins, the orbitals that decide which states count and the relaxation that follows a capture are VASP's. So are r²SCAN's own gap and band edges above, and the energy by which the perfect crystal traps a carrier, which therefore compares only roughly with the energies here. Any other structure's energy is VASP's, plus the two codes' difference at the nearest of those charges.", "The level (+1/0) isn't settled, since if the localised hole comes out too deep, it comes out too near the valence band. At the level (0/−1) the hole is localised on a single C (one with 3 H and 1 P neighbours). Its energy is taken from the orbital that it empties, in the distorted cell with that orbital filled, since r²SCAN would spread it out, and moves with the valence-band top from r²SCAN to HSE06.", "At a charge of −1, it has 3 H at 1.08 Å and 1 P at 1.76 Å, where N had 3 H at 1.04 Å and 1 P at 1.79 Å. At a charge of +1, it has 2 H at 1.08 Å and 1 P at 1.70 Å, where N had 3 H at 1.04 Å and 1 P at 1.79 Å (of which 1 H is now 3.01 Å away), and lies 0.4 Å off the site, and one H atom has moved 1.8 Å away from the defect's site. At a charge of 0 the defect has the localised hole. 55% of its orbital is on one C, with 24% in all on two O and 7% on one H nearby. The C's 3 bonds to H, of 1.08 Å, lengthen by between 0.00 and 0.54 Å, and its bond to P, of 1.76 Å, hardly changes. The C moves 0.28 Å relative to those neighbours. A bond forms between one H and one O, which close from 2.01 to 1.04 Å.", "By these energies the crystal can't form from H₂, N₂ and O₂ at 1000 K and 1 bar (−0.71 eV for H, −1.03 eV for N and −1.10 eV for O), so the growth that needs the least of those gases is taken, whether or not it is the best.", "At a charge of 0 the defect can capture an electron from the conduction-band bottom, which frees 4.80 eV. The atoms then move, by 3.1 amu^½ Å in mass-weighted distance, and give 3.28 eV to phonons, so the emission peaks at 1.52 eV. Of that relaxation, 0.45 eV is the correction for the cell's size, mostly for the ions' polarisation beyond it. The motion and its forces are only those within the cell. By the forces that set off that motion, the phonons' mean energy is 121 meV, and so the Huang–Rhys factor is 27. That makes the band 1.48 eV wide at half its height in the cold, and 1.50 eV at 300 K. The two states' parabolas cross 0.18 eV up, which is the classical barrier to capture without light. Any error in HSE06's gap passes into these energies. Stiff modes rule the phonons' mean energy, so the Huang–Rhys factor is a lower bound. In our tests in GaN, this method's emission peaks were 0.15 to 0.9 eV too low.", "By this method a hole also traps itself in the perfect crystal, by 0.96 eV, so no more than the rest of its depth binds it to the defect.", "With the Fermi level less than 2.16 eV below the conduction-band bottom its energy is below zero, so it would form until it had pushed the Fermi level back.", "The charge 0 may not be stable, since its hole moves with a band edge that may lie far beyond HSE06's. Only the nearest neighbours are listed, so longer bonds may be left out. HSE06 often makes so wide a gap too narrow, by a few tenths of an eV or, in the widest, by over 2 eV, so levels may lie further from one edge or both than is given, and one just inside the true gap may be missed. The edges' error also passes into the formation energies of charged states, and of those with a shallow or localised carrier.", "With two or more holes, this defect may have a lower structure than the search found, since the atoms around it can then bond or move in more ways than were tried. So the values that this is likeliest to change aren't given, and the others are for the structures that were found."]}, "run_times": {"this_property": ["Our DFT code, r²SCAN single point (18 atoms, 4×4×4 k-mesh): 7 s on 4 vCPUs (AMD EPYC).", "Our DFT code, HSE06 single point (18 atoms, 4×4×4 k-mesh): 22 s on 16 vCPUs (AMD EPYC).", "Our DFT code, r²SCAN single point with band energies (18 atoms, 5×5×5 k-mesh, bands at 4 k-points): 12 s on 4 vCPUs (AMD EPYC).", "Our DFT code, r²SCAN DFPT Γ-point phonons, permittivity and Born charges with their ground state (18 atoms, 4×4×4 k-mesh, further k-points of its own for the field's response): 21 s on 16 vCPUs (AMD EPYC).", "pydefect, finite-size charge corrections, 25 runs: 2 to 4 s each on 4 vCPUs, summing to 70 s.", "Our DFT code, r²SCAN single point, 6 runs (108 atoms, 1 k-point): from 28 s (charged cell) to 2.9 min (spin-polarised, charged cell) on 4 vCPUs (Intel Xeon), summing to 7.5 min.", "Our DFT code, r²SCAN single point with band energies (18 atoms, 5×5×5 k-mesh, bands at 16 k-points): 29 s on 4 vCPUs (Intel Xeon).", "Its runs, timed or not, include those on the perfect crystal, and any on an element, but not those behind its hull of competing phases."]}}